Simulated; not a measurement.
{"formula": "SrPb2CrCl8", "space_group": "P2/m", "property": "magnetic ground state among collinear orders", "method": {"name": "r²SCAN+U+rVV10 (U = 1 eV on Cr)", "program": "dft", "known_error": "On oxides and halides with a U in our tests, it told rightly whether a magnet has a net moment or is an antiferromagnet in 158 of 184, missed measured ordered moments by 0.3 μB on average, and gave an order to 10 of 11 that really have none. Its competing phases and elements may have used any of our builds. Put on one zero, their energies agreed within 0.13 meV per atom in nine of ten, but about one magnetic run in fifty ended in another state."}, "notes": ["The moments are spins alone, and a site's is that within a sphere whose radius is about 0.4 of its atom's shortest bond.", "The values with spin–orbit coupling rest on a further run, with no atom moved and the spins started along c. All the others leave it out.", "In our tests on five chlorides and bromides, the gap in r²SCAN with a U was up to 1.5 eV too narrow."], "caution": "Some of these results are doubtful; see the notes after them.", "values": {"magnetic_order": "antiferromagnetic", "kind_of_order_is_decided_in_this_method": true, "net_moment_μB_per_formula_unit": 0.0, "site_moments_μB": {"Cr": [3.48, -3.48]}, "with_spin_orbit": {"sizes_of_spin_moments_μB": {"Cr": 3.48}}, "without_it_on_the_same_k_points": {"sizes_of_spin_moments_μB": {"Cr": 3.48}}, "list_of_orders": [{"order": "the ground state's order (spins opposed in all of the Cr–Cr pairs at 6.29 Å, none at 6.69 Å and all at 8.32 Å)", "energy_meV_per_magnetic_atom": -1.3}, {"order": "spins opposed in all of the Cr–Cr pairs at 6.29 Å, none at 6.69 Å and none at 8.32 Å", "energy_meV_per_magnetic_atom": -1.2}, {"order": "spins opposed in none of the Cr–Cr pairs at 6.29 Å, all at 6.69 Å and all at 8.32 Å", "energy_meV_per_magnetic_atom": -0.9}, {"order": "spins opposed in none of the Cr–Cr pairs at 6.29 Å, all at 6.69 Å and none at 8.32 Å", "energy_meV_per_magnetic_atom": -0.9}, {"order": "parallel spins", "energy_meV_per_magnetic_atom": 0}]}, "structure": {"cell": {"a": 6.285, "b": 8.32, "c": 6.689, "beta": 92.19}, "sites": [["Sr", "1a", 0, 0, 0], ["Pb", "2l", 0.5, 0.2657, 0.5], ["Cr", "1b", 0, 0.5, 0], ["Cl", "2m", 0.2534, 0, 0.6558], ["Cl", "2n", 0.2356, 0.5, 0.6637], ["Cl", "4o", 0.2305, 0.2871, 0.1356]], "relaxed_in": "r²SCAN+U+rVV10 (U = 1 eV on Cr)", "starting_structure": "a calculated one from the Alexandria database"}, "ground_state": {"method": "r²SCAN+U+rVV10", "program": "dft", "energy_above_hull_meV_per_atom": 85}, "notes_on_the_results": {"notes": ["By their coarse meshes of k-points, the list's energies can be several meV off.", "Spins are opposed in all of the Cr–Cr pairs at 6.29 Å and in none at 6.69 Å. The spins form alternating (110) layers, 5.0 Å apart. With its spins parallel, the net moment is 4.00 μB per formula unit, which counts the spin outside the spheres too.", "This is the lowest state found from eight collinear starts. The list's distances and energies, per Cr, are from rougher runs with fewer k-points, on the structure relaxed from parallel spins. With the full k-points, and relaxed only where that promised a gain, this state lies 1.2 meV per Cr below parallel spins. Relaxing this order promised next to no gain, so its structure is the one to which the parallel start relaxed. The list leaves out further states, from −0.5 up.", "The electrons with a U may settle in several states, and this is the lowest that a search found in this cell."]}}